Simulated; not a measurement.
{"formula": "In2S3", "space_group": "C2/m", "property": "lattice thermal conductivity", "of": {"temperature_K": 300}, "method": {"name": "harmonic phonons by finite displacements in r²SCAN", "program": "Our DFT code for the forces and phonopy 4.13 for the interpolation, with our own scripts for the force constants and sums", "known_error": "In our tests of r²SCAN, 11 of 136 crystals with a measured structure had an imaginary mode, and in 7 crystals whose lowest mode was at 20i to 73i cm⁻¹, VASP's lay within 9 cm⁻¹ of it."}, "notes": ["Wavevectors q are in the reciprocal axes of the conventional cell."], "caution": "Some of these results are doubtful; see the notes after them.", "values": {"conductivity_W_per_m_K": null}, "structure": {"cell": {"a": 16.496, "b": 3.947, "c": 7.531, "beta": 102.71}, "sites": [["In", "4i", 0.0883, 0, 0.3036], ["In", "4i", 0.3369, 0, 0.1858], ["S", "4i", 0.1713, 0, 0.0598], ["S", "4i", 0.1825, 0, 0.6063], ["S", "4i", 0.4989, 0, 0.2462]], "relaxed_in": "r²SCAN", "starting_structure": "a calculated one from the Open Quantum Materials Database"}, "ground_state": {"method": "r²SCAN", "program": "our DFT code", "energy_above_hull_meV_per_atom": 30, "magnetic_order": "none"}, "notes_on_the_results": {"notes": ["No conductivity was calculated, since the Boltzmann equation needs every phonon to be real.", "There are imaginary modes at 3 of the 6 wavevectors that were calculated. The lowest calculated mode is 62i cm⁻¹ at q = (1/2, 1/2, 0). It has 95% of its kinetic energy on S, and moves the atoms mostly along c. S moves furthest. So the crystal would distort at 0 K, unless zero-point motion prevents it. Heat can make such a structure stable, which harmonic phonons can't show.", "The remaining notes are on the crystal's structure and ground state.", "The crystal lies 30 meV per atom above another structure of this formula, a measured one (COD 4000813) in space group I4_1/amd.", "At its size, the gap in r²SCAN is typically 20 to 40% too narrow, by our tests, and can be under half the real one."]}, "run_times": {"this_property": ["Our DFT code, r²SCAN single point, 83 runs: from 11 s (10 atoms, 288 k-points) to 50 s (20 atoms, 144 k-points) on 16 vCPUs, summing to 38 min.", "Our DFT code, r²SCAN DFPT permittivity and Born charges with their ground state (10 atoms, 96 k-points, further k-points of its own for the field's response): 42 s on 16 vCPUs (AMD EPYC).", "phonopy, phonon spectrum and thermal properties from given force constants (10 atoms): 3 s on 4 vCPUs (AMD EPYC).", "phonopy, phonon density of states from given force constants (10 atoms): 2 s on 4 vCPUs (AMD EPYC).", "Together these used 10 vCPU-hours."]}}